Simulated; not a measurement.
{"formula": "K2Tl2OsO6", "space_group": "C2/m", "property": "spin–orbit splittings at the band edges", "method": {"name": "r²SCAN with spin–orbit coupling", "program": "dft", "known_error": "In our tests on 11 semiconductors with no atom heavier than tellurium, r²SCAN's split-off energies were typically 5% under the measured ones (in Carrier and Wei, arXiv:cond-mat/0403409), while its gaps are usually too narrow, and its spin splittings have had only one test against measurement (Sakano et al., arXiv:1205.3005)."}, "notes": ["The bands, and so the gap, were made self-consistent with spin–orbit coupling, with no atom moved.", "The crystal has an inversion, which with time reversal keeps every level twofold, so no band's spins are split.", "Coordinates of k are in the reciprocal axes of the conventional cell."], "caution": "Some of these results are doubtful; see the notes after them.", "values": {"r²SCAN_gap_without_the_coupling_eV": 0.67, "r²SCAN_gap_with_the_coupling_eV": 0.61, "valence_top_at": "Γ", "conduction_bottom_at": "zone-boundary point k = (0.5, 0.5, 0)", "valence_spin_splitting_meV": 0, "valence_spin_splitting_coefficient_α_eV_Å": 0, "conduction_spin_splitting_meV": 0, "conduction_spin_splitting_coefficient_α_eV_Å": 0}, "structure": {"cell": {"a": 6.536, "b": 10.741, "c": 6.057, "beta": 105.24}, "sites": [["K", "4g", 0, 0.3446, 0], ["Tl", "4h", 0, 0.1624, 0.5], ["Os", "2a", 0, 0, 0], ["O", "4i", 0.1673, 0, 0.7818], ["O", "8j", 0.1699, 0.1217, 0.1689]], "relaxed_in": "r²SCAN", "starting_structure": "a calculated one from the Alexandria database"}, "ground_state": {"method": "r²SCAN", "program": "dft", "energy_above_hull_meV_per_atom": 36, "magnetic_order": "none"}, "notes_on_the_results": {"notes": ["In so narrow a gap the coupling may have inverted the bands, which this calculation doesn't check.", "Without the coupling, neither edge is a threefold level that lies clear of the other bands, so no split-off energy is given.", "The remaining notes are on the crystal's structure and ground state.", "At its size, the gap in r²SCAN is typically 20 to 40% too narrow, by our tests, and can be under half the real one."]}, "run_times": {"this_property": ["r²SCAN+SOC single point with band energies (11 atoms, 80 k-points, with a search for the band edges over many further k-points): 27 s on 16 vCPUs (Intel Xeon)."]}}